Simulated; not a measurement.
{"series": "Al adatoms on TiN(111), with different endings", "what_changes": "the surface's ending", "about": "These values are gathered from the members' own records, and the series may have further members that aren't given here. A pair of members is compared in the methods that have both. The methods disagree on it if two put it in opposite orders, each by more than any stated margin, and it's otherwise too close to tell if one is within that margin. Signs are counted likewise. A percentage is null where the mean size is within the margin. Agreement between methods doesn't show that they're right.", "quantities": [{"quantity": "barrier for hopping, in the easiest direction, in eV", "methods_and_checks": ["Plane-wave PAW in the DFT code. Sites and paths were searched on a learned potential that was corrected to each member's first method, and were converged in every semilocal one, while any hybrid's values are single points. A barrier for hopping is the highest saddle on the lowest route that was found from the adatom's lowest site to a copy of it, less that site's energy. On flat faces, mostly of metals, r²SCAN+rVV10's barriers have a median error of 26% against 87 measurements, which misses our mark of 20%. Only 9 of them weren't on metals."], "members": [{"member": "TiN(111), with a full layer of F in the places of the next N", "note": "Its own record lists a doubt, and the adatom is only metastable on the surface. A rearranged structure has an adsorption energy of -1.43 eV in r²SCAN+rVV10.", "r²SCAN+rVV10": 0.094, "rev-vdW-DF2": 0.053}, {"member": "TiN(111), with a full layer of NH in the places of the next N", "note": "Its own record lists a doubt, and the adatom is only metastable on the surface. The search's lowest site opens no bond of the surface's caps. A separate start, with the atom inside one of the surface's bonds to H, ended with one N–H bond open, 1.24 eV lower in r²SCAN+rVV10. So any barriers are those of a metastable adatom, and the barrier to that reaction wasn't calculated. Any adsorption energy in this series is that of the opened structure.", "r²SCAN+rVV10": 0.732, "rev-vdW-DF2": 0.684, "RPBE": 0.648}, {"member": "TiN(111), with a full layer of O in the places of the next N", "r²SCAN+rVV10": 0.679, "rev-vdW-DF2": 0.404, "RPBE": 0.412}, {"member": "bare TiN(111), ending in Ti", "note": "Its own record lists a doubt.", "rev-vdW-DF2": 0.179, "r²SCAN+rVV10": 0.137, "RPBE": 0.166}], "agreement": {"margin": 0.02, "all methods": {"on_each_member's_sign": {"agree": 4, "disagree": 0}, "on_each_pair's_order": {"agree": 6, "disagree": 0}}, "rev-vdW-DF2 against r²SCAN+rVV10": {"on_each_member's_sign": {"agree": 4, "disagree": 0}, "on_each_pair's_order": {"agree": 6, "disagree": 0}, "mean_difference": -0.0805, "mean_absolute_difference_as_percent_of_the_mean_size": 24.7, "mean_absolute_difference_in_changes_between_members_as_percent_of_their_mean_size": 39.0}, "RPBE against r²SCAN+rVV10": {"on_each_member's_sign": {"agree": 3, "disagree": 0}, "on_each_pair's_order": {"agree": 3, "disagree": 0}, "mean_difference": -0.107, "mean_absolute_difference_as_percent_of_the_mean_size": 24.5, "mean_absolute_difference_in_changes_between_members_as_percent_of_their_mean_size": 49.7}}}, {"quantity": "adsorption energy, in eV", "methods_and_checks": ["Plane-wave PAW in the DFT code. Sites and paths were searched on a learned potential that was corrected to each member's first method, and were converged in every semilocal one, while any hybrid's values are single points. An adsorption energy is from the clean slab and the free atom, and is negative where the atom binds. Against 26 measured adsorption energies of metal atoms, nearly all on metals, r²SCAN+rVV10's median error is 26% (0.53 eV; always guessing the measured median gives 15%), and it binds too strongly in 21. That misses our mark of 10%."], "members": [{"member": "TiN(111), with a full layer of F in the places of the next N", "note": "Its own record lists a doubt, and the adatom is only metastable on the surface. A rearranged structure has an adsorption energy of -1.43 eV in r²SCAN+rVV10.", "r²SCAN+rVV10": -1.073, "rev-vdW-DF2": -1.3, "RPBE": -1.02}, {"member": "TiN(111), with a full layer of NH in the places of the next N", "note": "Its own record lists a doubt, and the adatom is only metastable on the surface. The search's lowest site opens no bond of the surface's caps. A separate start, with the atom inside one of the surface's bonds to H, ended with one N–H bond open, 1.24 eV lower in r²SCAN+rVV10. So any barriers are those of a metastable adatom, and the barrier to that reaction wasn't calculated. Any adsorption energy in this series is that of the opened structure.", "r²SCAN+rVV10": -4.754, "rev-vdW-DF2": -4.45, "RPBE": -3.953}, {"member": "TiN(111), with a full layer of O in the places of the next N", "r²SCAN+rVV10": -3.733, "rev-vdW-DF2": -3.562, "RPBE": -3.005}, {"member": "bare TiN(111), ending in Ti", "note": "Its own record lists a doubt.", "rev-vdW-DF2": -3.577, "r²SCAN+rVV10": -3.814, "RPBE": -3.227}], "agreement": {"margin": 0.02, "all methods": {"on_each_member's_sign": {"agree": 4, "disagree": 0}, "on_each_pair's_order": {"agree": 5, "disagree": 0, "too_close_to_tell": 1}}, "rev-vdW-DF2 against r²SCAN+rVV10": {"on_each_member's_sign": {"agree": 4, "disagree": 0}, "on_each_pair's_order": {"agree": 5, "disagree": 0, "too_close_to_tell": 1}, "mean_difference": 0.121, "mean_absolute_difference_as_percent_of_the_mean_size": 7.0, "mean_absolute_difference_in_changes_between_members_as_percent_of_their_mean_size": 14.9}, "RPBE against r²SCAN+rVV10": {"on_each_member's_sign": {"agree": 4, "disagree": 0}, "on_each_pair's_order": {"agree": 6, "disagree": 0}, "mean_difference": 0.542, "mean_absolute_difference_as_percent_of_the_mean_size": 16.2, "mean_absolute_difference_in_changes_between_members_as_percent_of_their_mean_size": 21.4}}}]}